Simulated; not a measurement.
{"formula": "HfZr2Pt4Sb4", "space_group": "I-42m", "property": "electronic permittivity and Born charges", "method": {"name": "HSE06 perturbation theory, with the ions held, on the structure from r²SCAN", "program": "dft", "known_error": "In our tests of HSE06 on 19 crystals without moments, the electronic permittivity was typically 2% from the measured one, and at worst 35% too low."}, "notes": ["The indices and the reflectance, at normal incidence, hold well below the gap and above the vibrations, and the polarisability is by Clausius and Mossotti's relation. A single permittivity is a mean over directions, and the single index and the reflectance follow from the mean electronic permittivity. The principal indices are listed lowest first, and the birefringence is their spread.", "Tensors have x along a and y in the plane of a and b, and a Born tensor is that of the atom at its site's listed position, with a row for each direction of the field. An element's sites are numbered in the structure's order.", "The structure's stability wasn't tested in HSE06.", "The values leave out spin–orbit coupling.", "The remaining notes are on the crystal's structure and ground state.", "With spin–orbit coupling a gap in r²SCAN is usually too narrow, so it needn't be nearer the real one than the gap without."], "caution": "Some of these results are doubtful; see the notes after them.", "values": {"electronic_permittivity": 14.8, "refractive_index": 3.84, "principal_refractive_indices": [3.802, 3.863, 3.863], "birefringence": 0.06, "reflectance_below_the_gap": 0.345, "electronic_polarisability_Å3_per_formula_unit": 49.8, "electronic_permittivity_tensor": [[14.9, 0, 0], [0, 14.9, 0], [0, 0, 14.5]], "born_charges_e": [{"site": "Hf", "mean": 2.96, "tensor": [[3.15, 0, 0], [0, 3.15, 0], [0, 0, 2.59]]}, {"site": "Zr", "mean": 2.43, "tensor": [[2.36, 0.34, 0], [-0.34, 2.36, 0], [0, 0, 2.56]]}, {"site": "Pt", "mean": -3.11, "tensor": [[-3.11, 0.18, 0.12], [0.18, -3.11, 0.12], [-0.35, -0.35, -3.11]]}, {"site": "Sb1", "mean": 0.91, "tensor": [[1.28, 0, 0], [0, 0.61, 0], [0, 0, 0.83]]}, {"site": "Sb2", "mean": 1.4, "tensor": [[1.33, 0.17, 0], [0.17, 1.33, 0], [0, 0, 1.55]]}]}, "structure": {"cell": {"a": 6.37, "c": 12.532}, "sites": [["Hf", "2a", 0, 0, 0], ["Zr", "4d", 0, 0.5, 0.25], ["Pt", "8i", 0.2342, 0.2342, 0.1298], ["Sb", "4c", 0, 0.5, 0], ["Sb", "4e", 0, 0, 0.2661]], "relaxed_in": "r²SCAN", "starting_structure": "a calculated one from the Open Quantum Materials Database"}, "ground_state": {"method": "r²SCAN", "program": "dft", "energy_above_hull_meV_per_atom": 0, "magnetic_order": "none"}, "notes_on_the_results": {"notes": ["Those differ slightly, which adds to the error of any difference between the runs, and can by itself fail a check.", "The field's first k-mesh was too coarse, so HSE06's response is from a finer one.", "Where the gap without exact exchange is narrow or closed, as it is here, HSE06's electronic permittivity can be far off.", "The remaining notes are on the crystal's structure and ground state.", "Without spin–orbit coupling, a narrow gap in r²SCAN of a compound of Sb, Te, Hg or Tl can be too wide as well as too narrow."]}, "run_times": {"this_property": ["HSE06 single point (11 atoms, 16 k-points): 20 s on 16 vCPUs (AMD EPYC).", "HSE06 DFPT permittivity and Born charges with their ground state (11 atoms, 16 k-points): 9.2 min on 16 vCPUs (AMD EPYC).", "r²SCAN DFPT permittivity and Born charges with their ground state (11 atoms, 16 k-points): 2.2 min on 4 vCPUs (AMD EPYC).", "r²SCAN DFPT permittivity and Born charges with their ground state (11 atoms, 75 k-points, further k-points of its own for the field's response): 39 s on 16 vCPUs (AMD EPYC).", "HSE06 DFPT permittivity and Born charges with their ground state (11 atoms, 75 k-points, further k-points of its own for the field's response): 2.2 min on 32 vCPUs (AMD EPYC).", "Together these used 4.1 vCPU-hours."]}}